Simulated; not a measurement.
{"formula": "SrAs2O6", "space_group": "P-31m", "property": "lattice thermal conductivity", "of": {"temperature_K": 600}, "method": {"name": "the phonons' Boltzmann equation with three-phonon, four-phonon and isotope scattering, and wave-like tunnelling between branches, on forces from r²SCAN", "program": "The DFT code, phono3py 4.13 and FourPhonon 1.3, with our own scripts for the force constants", "known_error": "In our test of r²SCAN near 300 K on 44 crystals that are bonded in three dimensions, it lay typically 13% above single crystals' measured values and 50% above polycrystals', and one in ten was off by a factor of 2."}, "notes": ["The crystal is taken as perfectly ordered, and any mixing of its elements on one kind of site, as in a solid solution, would usually lower the conductivity, and greatly if their masses differ widely.", "The conductivity is a mean over directions, for the perfect lattice as it is at 0 K, whether or not that survives to this temperature.", "The force constants were fitted to the forces in 100 randomly displaced supercells, with Born charges found by perturbation theory with r²SCAN.", "The strongest bonds set the cubic forces' share, which says little of a loosely held atom.", "The carriers' medians are weighted by the heat that each mode carries, and that of the free path needn't be the product of the other two. These medians follow whichever modes still carry the heat, so more scattering can raise them.", "The carriers' speed along a direction is only its part that way, and the figures that name no direction are of the mean.", "Branches are counted from the lowest at each wavevector.", "The phonons' mesh has 1,089 wavevectors, and a listed mode's share of the heat is that of all its equivalent wavevectors together. The modes nearest Γ also stand for the longer waves that the mesh misses, so their shares, and those of the lowest frequencies, depend on the mesh.", "Tunnelling between branches is in the conductivity, and is left out of the shares of the heat and of the medians.", "The grains' walls are taken to scatter every phonon. The values by axis within one grain have the bulk crystal's tunnelling.", "Wavevectors q are in the reciprocal axes of the conventional cell.", "The remaining notes are on the crystal's structure and ground state.", "The gap in r²SCAN is typically 20 to 30% too narrow, by our tests."], "structure": {"cell": {"a": 4.871, "c": 5.461}, "sites": [["Sr", "1a", 0, 0, 0], ["As", "2d", "1/3", "2/3", 0.5], ["O", "6k", 0.3829, 0, 0.31]], "relaxed_in": "r²SCAN", "starting_structure": "a calculated one from the Materials Project"}, "values": {"conductivity_W_per_m_K": 6.4, "conductivity_by_axis_W_per_m_K": {"a": 7.9, "b": 7.9, "c": 3.3}, "isotopically_pure_conductivity_W_per_m_K": 6.4, "conductivity_in_100_nm_grains_W_per_m_K": 5.2, "conductivity_by_axis_within_one_100_nm_grain_W_per_m_K": {"a": 6.6, "b": 6.6, "c": 2.4}, "frequency_below_which_heat_is_carried_in_100_nm_grains_cm-1": {"50%": 111, "90%": 383}, "percent_of_heat_by_the_lowest_three_branches_in_100_nm_grains": 58, "lattice_thermal_diffusivity_mm2_per_s": 2.1, "isochoric_heat_capacity_MJ_per_m3_K": 3.0, "heat_carriers": {"median_free_path_nm": 12, "median_speed_km_per_s": 3.5, "median_lifetime_ps": 4.2, "percent_of_heat_capacity_that_carries_half_the_heat": 2.8}, "heat_carriers_along_the_best_direction": {"median_speed_km_per_s": 2.7, "median_lifetime_ps": 3.7, "percent_of_heat_capacity_that_carries_half_the_heat": 1.9}, "heat_carriers_along_the_worst_direction": {"median_speed_km_per_s": 2.1, "median_lifetime_ps": 6.0, "percent_of_heat_capacity_that_carries_half_the_heat": 0.51}, "frequency_below_which_heat_is_carried_cm-1": {"50%": 96, "90%": 367}, "percent_of_heat_by_frequency_cm-1": {"0 to 50": 13, "50 to 100": 40, "100 to 150": 17, "150 to 200": 5, "200 to 250": 7, "250 to 300": 2, "300 to 350": 5, "350 to 400": 4, "400 to 450": 3, "over 450": 5}, "percent_of_heat_by_branch": {"1": 17, "2": 20, "3": 28, "4": 3, "5": 2, "6": 4, "7 to 27": 26}, "modes_that_carry_the_most_heat": [{"branch": 3, "at": "q = (1/11, 0, 0)", "equivalent_wavevectors": 6, "frequency_cm-1": 55, "speed_km_per_s": 7.5, "lifetime_ps": 21, "percent_of_heat": 7.2}, {"branch": 3, "at": "q = (1/11, 0, 1/9)", "equivalent_wavevectors": 12, "frequency_cm-1": 63, "speed_km_per_s": 6.8, "lifetime_ps": 7.3, "percent_of_heat": 3.6}, {"branch": 3, "at": "q = (0, 0, 1/9)", "equivalent_wavevectors": 2, "frequency_cm-1": 38, "speed_km_per_s": 5.5, "lifetime_ps": 44, "percent_of_heat": 2.8}, {"branch": 2, "at": "q = (1/11, 0, 1/9)", "equivalent_wavevectors": 12, "frequency_cm-1": 37, "speed_km_per_s": 3.6, "lifetime_ps": 20, "percent_of_heat": 2.7}, {"branch": 1, "at": "q = (1/11, 0, 1/9)", "equivalent_wavevectors": 12, "frequency_cm-1": 36, "speed_km_per_s": 4.1, "lifetime_ps": 12, "percent_of_heat": 2.1}, {"branch": 3, "at": "q = (1/11, 1/11, 0)", "equivalent_wavevectors": 6, "frequency_cm-1": 92, "speed_km_per_s": 6.6, "lifetime_ps": 7.6, "percent_of_heat": 1.5}, {"branch": 2, "at": "q = (1/11, 0, 0)", "equivalent_wavevectors": 6, "frequency_cm-1": 33, "speed_km_per_s": 4.5, "lifetime_ps": 9.0, "percent_of_heat": 1.1}, {"branch": 2, "at": "q = (1/11, 1/11, 0)", "equivalent_wavevectors": 6, "frequency_cm-1": 52, "speed_km_per_s": 4.1, "lifetime_ps": 13, "percent_of_heat": 1.0}], "heat_capacity_weighted_anharmonic_linewidth_percent_of_frequency": 2.2, "cubic_forces_at_classical_thermal_displacements_percent_of_harmonic": 16, "four_phonon_percent_of_heat_carrying_phonons_scattering": 8, "tunnelling_percent_of_conductivity": 7}, "ground_state": {"method": "r²SCAN", "program": "dft", "energy_above_hull_meV_per_atom": 0, "magnetic_order": "none"}, "notes_on_the_results": {"notes": ["The conductivity would be 9% higher without four-phonon scattering, and 1% lower in the relaxation-time approximation.", "Our own correction for the longest sound waves, which phono3py's mesh samples poorly, gives 8% of the conductivity.", "Tunnelling isn't calculated again for the mean values without four-phonon scattering, with one isotope of each element and in grains, but is held at 0.43 W/(m K).", "By the fitted force constants, the lowest optical mode at Γ is 128 cm⁻¹, moving the atoms mostly perpendicular to c, with 73% of its kinetic energy on Sr, 15% on As and 11% on O; and the lowest mode of the waves that double the cell, at A, is 72 cm⁻¹, moving the atoms mostly perpendicular to c, with 61% of its kinetic energy on As and 39% on O.", "A separate calculation of its harmonic spectrum, by frozen waves, found no imaginary mode at its own wavevectors."]}, "run_times": {"this_property": ["Drawing of randomly displaced supercells: 1 s on 4 vCPUs (AMD EPYC).", "r²SCAN single point, 102 runs: from 8 s (27 atoms, 9 k-points) to 27 s (45 atoms, 9 k-points) on 4 vCPUs (AMD EPYC), summing to 27 min.", "r²SCAN single point, 2 runs (45 atoms, 12 k-points): 8 to 10 s each on 16 vCPUs (AMD EPYC).", "r²SCAN DFPT permittivity and Born charges with their ground state (9 atoms, 96 k-points, further k-points of its own for the field's response): 14 s on 4 vCPUs (AMD EPYC).", "phono3py and FourPhonon, phonon Boltzmann transport with three-phonon scattering and randomly sampled four-phonon processes, after a fit of force constants to given forces (9 atoms, 1,089 three-phonon q-points): 3.7 min on 16 vCPUs (Intel Xeon).", "Together these used 2.9 vCPU-hours."]}}